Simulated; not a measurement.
{"formula": "Ag6SF5", "space_group": "C2/m", "property": "optical response and colour of a metal", "method": {"name": "r²SCAN", "program": "dft", "known_error": "In our tests on 21 metals, its reflectance near 633 nm missed the measured one by 4 percentage points in the median, but by 19 to 28 in copper, TiN and AuAl₂, and in an earlier test by 38 in VN."}, "notes": ["The spectrum is that of independent particles, without local fields or spin–orbit coupling. The free electrons' damping isn't calculated, but taken as 0.1 eV. The transitions between bands are smeared by 0.1 eV, and their lifetimes, which would smooth peaks and dips, are left out.", "A reflectance is a flat surface's at normal incidence, and the colour is that of its mirror reflection in daylight. They and ε are means over polarisations. The film is free-standing and has that mean ε, and the sunlight is AM1.5G. The sphere is far smaller than the wavelength, and a value for a range is a mean over photon energy. The dip is the lowest clear local minimum from 390 to 750 nm, and its place is only rough.", "r²SCAN puts the filled d bands of Ag too high, so any transitions from them begin too low, in a true metal by some tenths of an eV.", "The lowest plasmon is taken as the first energy at which ε₁ rises through zero with an ε₂ under 2, or under 5 if that zero is sharp. The strongest peak of energy loss can lie far higher."], "structure": {"cell": {"a": 6.249, "b": 11.392, "c": 5.399, "beta": 110.13}, "sites": [["Ag", "4i", 0.2323, 0, 0.7047], ["Ag", "8j", 0.2385, 0.164, 0.2324], ["S", "2a", 0, 0, 0], ["F", "2d", 0, 0.5, 0.5], ["F", "4g", 0, 0.3459, 0], ["F", "4h", 0, 0.2086, 0.5]], "relaxed_in": "r²SCAN", "starting_structure": "a calculated one from the Alexandria database"}, "values": {"unscreened_plasma_energy_of_free_electrons_eV": 1.65, "least_unscreened_plasma_energy_over_polarisations_eV": 0.84, "polarisation_of_plasmon_and_onset": "in the direction in which the crystal conducts best", "lowest_plasmon_eV": 0.93, "interband_onset_eV": null, "width_of_clear_window_above_plasmon_eV": 0.11, "reflectance_percent": {"450 nm": 13, "550 nm": 15, "633 nm": 16, "650 nm": 16}, "permittivity_at_633_nm": {"ε1": 3.8, "ε2": 2.8}, "dip_in_reflectance": {"wavelength_nm": 460, "reflectance_percent": 13}, "interband_ε2": {"0.5 eV": 5.2, "0.75 eV": 1.9, "1 eV": 2.2, "1.25 eV": 3.3, "1.5 eV": 2.4, "2 eV": 2.7, "3 eV": 1.5, "5 eV": 3.4}, "colour_CIELAB": {"L*": 46, "a*": 0, "b*": 4, "C*": 4}, "sunlight_absorbed_by_an_opaque_piece_percent": 80, "daylight_through_a_10_nm_film_percent": 76, "width_of_hyperbolic_range_eV": 0.26, "absorption_of_a_small_sphere_in_water_um2_per_um3": {"400 to 700 nm": 9.6, "700 to 1350 nm": 6.7}, "mean_interband_ε2_from_800_to_2500_nm": 2.7}, "ground_state": {"method": "r²SCAN", "program": "dft", "energy_above_hull_meV_per_atom": 17, "magnetic_order": "none"}, "notes_on_the_results": {"notes": ["The free electrons' plasma energy is 1.65 eV (2.0 at 29° from c, 1.9 at 49° from a and 0.8 along b). The plasmon is given for light polarised in the direction in which the crystal conducts best. With the transitions between bands, the lowest plasmon lies at 0.93 eV, where that polarisation's ε₁ rises through zero and ε₂, with the free electrons' part, is 1.3.", "Up to 8 eV, the mean ε₂ of the transitions between bands has local peaks of 3.4 at 1.3 eV and 4.1 at 4.0 eV. For light polarised in the direction in which the crystal conducts best, the ε₂ of the transitions between bands is already over 1 at 0.3 eV, the lowest energy that is looked at, so no onset is given. But it falls under 1 higher up. Counting only energies below 5 eV, it stays there longest from 0.76 eV, and that stretch ends at 1.04 eV. It stays under 1 from the plasmon up to 1.04 eV, which is a clear window of 0.11 eV.", "At 633 nm, depending on the polarisation, the reflectance runs from 15 to 18%, a contrast of 3 points.", "Between 0.5 and 5 eV, a small sphere of it in water absorbs with its most prominent peak at 0.79 eV, where its cross-section for each volume is 28 μm² per μm³ and ε is −3.4 + 1.5i for the polarisation that absorbs most. The sphere's plasmon needs ε₁ near −3.5 and a small ε₂.", "From 0.61 eV to 0.87 eV the crystal is hyperbolic: ε₁ is negative for one polarisation and positive for another, and in both larger in size than ε₂. The loss matters least at 0.72 eV, where ε is −5.9 + 2.1i at 13° from a and 6.9 + 3.2i along b. Its lower end is set by the positive ε₁, and just beyond it ε is 3.7 + 3.8i along b. Its upper end is set by the negative ε₁, and just beyond it ε is −1.1 + 1.2i at 14° from a.", "The remaining notes are on the crystal's structure and ground state.", "The ground state's Fermi level lies about 0.3 eV below a gap of about 0.3 eV, with 1 hole between them for every 12 atoms."]}, "run_times": {"this_property": ["r²SCAN single point with independent-particle optics (12 atoms, 336 k-points, 134 bands, k·p interpolation between the k-points): 49 s on 16 vCPUs (AMD EPYC)."]}}